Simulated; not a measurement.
{"step": "CH3CCH2* → CH2CCH2* + H*", "face": "Co(0001)", "about": "Part of a network of reactions for the thermal atomic layer deposition of Co on itself. The slab was cut from the crystal at rev-vdW-DF2's lattice (a = 2.478, c = 4.003 Å), and is 6.0 Å thick, with its lowest 50% of atoms held. It's a magnet in rev-vdW-DF2, with up to 1.7 μB on an atom, and the learned potentials that proposed its structures take no spin. In rev-vdW-DF2's tests of this slab with Cl, CO and an adatom, a finer k-mesh than the energies' moved an energy of adsorption by up to 0.02 eV (1.2%), a wider cell (where the site was the same) by 0.01 eV (0.7%), and more held layers by 0.02 eV (0.9%), where the percentages are of those energies' mean size. r²SCAN+rVV10 makes the clean slab a stronger magnet than rev-vdW-DF2 does (1.80 μB an atom against 1.67), and can stand apart on it: counted from CH₄ and H₂, it puts a C atom 0.67 eV higher, against at most 0.13 on the pure metals without spin.", "method": "Plane-wave PAW DFT in our DFT code. rev-vdW-DF2 made the structures and vibrations, from starts that learned potentials proposed, and r²SCAN+rVV10, optB88-vdW and RPBE are single points on those structures. optB88-vdW is close kin to rev-vdW-DF2, so their agreement shows little, and RPBE has no dispersion, so it binds large fragments too weakly. A star marks what is adsorbed. Each fragment is alone in its cell on a clean face, where a film that grows is crowded and rough. Energies are electronic, with no zero-point energy unless they say so. The slab is Co64, with its lowest 32 atoms held, in a cell of 0.85 nm² by 22.5 Å, with a dipole correction. Its k-mesh is 2×2 shifted for structures and 3×3 shifted for energies, which are extrapolated from a Gaussian smearing of 0.2 eV. Each energy had a search for lower electronic states. rev-vdW-DF2's also tested for a magnet, and the other methods have spin only where it found one. Wavenumbers are with the slab held still, so by the reduced mass the stretch of a bond to one of its atoms is too low, by up to about half where that atom is much the lighter. Reactants and products are each at their lowest found, and apart, from runs that aren't among those timed here. Atoms count as bonded within 1.22 times the sum of their covalent radii plus 0.1 Å, and hollows of different stacking aren't told apart.", "search": "The learned potential PET-MAD began 18 scans and 40 guesses with the bonds half made, and refined the lowest, which it also tried at 24 other places. Another learned potential climbed from 32 copies of the lowest tops. DFT tried 2 of the lowest paths, and a lower one may exist. Moves between sites and conformers are taken to be faster than the step. One calculator jumped between all these structures, which is the likely cause of any warning on its trajectory's energy.", "known_errors": ["Against 15 barriers of small molecules on Ru, Rh, Ir and NiAl, derived from measurements (three are those of functionals that match molecular beams, one of them RPBE), the mean absolute error was 0.41 eV (46% of the mean size) in rev-vdW-DF2, 0.50 (55%) in r²SCAN+rVV10, 0.35 (39%) in optB88-vdW and 0.16 (18%) in RPBE. On average rev-vdW-DF2 put the 7 from the gas 0.56 eV (77%) too low, the 5 splittings on the surface 0.29 eV (31%) too low and the 3 recombinations 0.28 eV (22%) too high. In rev-vdW-DF2, 29 differences between them of over 0.2 eV (0.87 on average) were 58% off, and 86% had the right sign. So rev-vdW-DF2 missed our pass mark (0.2 eV and 25%, with differences under 50% off and 85% right in sign). RPBE met it. Trends between faces are barely tested. No measured case had a halogen, a precursor or a large ligand, or was on Mo or a silicide.", "A random 162 steps were searched again on PET-MAD alone, about three times as hard and from another seed. In rev-vdW-DF2 its top was over 0.1 eV lower (about 14% of a typical barrier) in 24, and that much higher in 11. Only 10 of the lower ones were converged saddles that lead to the products, and those were at most 0.5 eV lower.", "As a test of the program alone, VASP made r²SCAN+rVV10 single points on the same structures for 1099 steps of smaller fragments without spin. Its barriers differed from our DFT code's by a mean 0.004 eV (0.6% of their mean size), and by at most 0.03."], "outcome": "The top is a saddle that was converged on DFT's forces, with a negative curvature along its mode. DFT relaxations from its two sides gave the structures before and after it. Those could stop at 0.05 eV/Å, so either may be a shelf and no true minimum.", "top_above_the_reactants_eV": {"rev-vdW-DF2": 0.54, "r²SCAN+rVV10": 0.6, "optB88-vdW": 0.61, "RPBE": 0.71, "range": "0.17 eV, 28% of their mean size (0.07 eV without RPBE)"}, "reaction_energy_eV": {"rev-vdW-DF2": 0.05, "r²SCAN+rVV10": 0.05, "optB88-vdW": 0.09, "RPBE": 0.21, "range": "0.16 eV, of values near zero (0.04 eV without RPBE)", "signs": "agree"}, "rates": {"about": "By transition-state theory, at kT/h over the highest in free energy of the top and the two sides, with no tunnelling, diffusion or count of equivalent paths. Where two fragments meet, a constant is per site, and is to be multiplied by both coverages. The adsorbate's atoms vibrate harmonically on a rigid slab, with imaginary modes and those under 50 cm⁻¹ raised to that, which understates the entropy of what is loosely bound.", "°C": [200, 300, 400], "forward": {"rev-vdW-DF2_zero_point_change_to_the_top_eV": -0.14, "rev-vdW-DF2_prefactor_over_the_top_at_300_°C_per_s": "5.0e+12", "log10_rate_constant_per_s": {"rev-vdW-DF2": [8.4, 9.2, 9.8], "r²SCAN+rVV10": [7.7, 8.7, 9.3], "optB88-vdW": [7.7, 8.6, 9.3], "RPBE": [6.6, 7.7, 8.5], "range": [1.8, 1.5, 1.3], "range_without_RPBE": [0.7, 0.6, 0.5]}}, "backward": {"rev-vdW-DF2_zero_point_change_to_the_top_eV": -0.02, "rev-vdW-DF2_prefactor_over_the_top_at_300_°C_per_s": "9.5e+12", "log10_rate_constant_per_s": {"rev-vdW-DF2": [7.9, 8.9, 9.5], "r²SCAN+rVV10": [7.2, 8.3, 9.0], "optB88-vdW": [7.6, 8.6, 9.3], "RPBE": [7.8, 8.7, 9.4], "range": [0.7, 0.6, 0.5], "range_without_RPBE": [0.7, 0.6, 0.5]}}}, "in_rev-vdW-DF2": {"apart": {"CH3CCH2*": "C to 2 Co (×2); H to 1 Co", "CH2CCH2*": "C to 1 Co; C to 3 Co; C to 2 Co", "H*": "H to 3 Co"}, "along_the_path": {"before": {"eV_against_the_top_on_the_structures_mesh": -0.5, "parting_C5–H7_Å": 1.11, "bonded": "C to 2 Co; H to 1 Co; C to 3 Co"}, "top": {"eV_against_the_top_on_the_structures_mesh": 0.0, "parting_C5–H7_Å": 1.57, "bonded": "C to 1 Co (×2); C to 3 Co; H to 1 Co"}, "after": {"eV_against_the_top_on_the_structures_mesh": -0.37, "parting_C5–H7_Å": 2.39, "bonded": "C to 2 Co; C to 3 Co; C to 1 Co; H to 3 Co"}}, "at_the_top": {"bonds_to_the_slab_Å": {"C1–Co(s)": [2.02], "C4–Co(s)": [1.91, 2.12, 2.13], "C5–Co(s)": [2.07], "H7–Co(s)": [1.56]}, "own_bonds_Å": {"C1–H2": 1.13, "C1–H3": 1.1, "C1–C4": 1.45, "C4–C5": 1.47, "C5–H6": 1.1, "C5–H8": 1.1}, "bader_charge_e": -0.61, "bader_charges_e": {"C1": -0.22, "H2": 0.0, "H3": 0.04, "C4": -0.33, "C5": -0.11, "H6": 0.05, "H7": -0.08, "H8": 0.04}, "work_function_eV": {"clean": 5.21, "with_it": 4.48}, "d_band_centre_of_the_bonded_atoms_when_clean_eV": -1.39, "moment_of_the_cell_μB": {"clean": 106.89, "with_it": 104.64}, "largest_move_of_a_slab_atom_Å": 0.12, "wavenumbers_cm-1": "961i 120 174 197 277 335 386 444 516 630 832 864 900 973 1055 1077 1199 1388 1399 1708 2659 2953 2959 3027", "structure_Å": "C1 0.00 0.00 1.82; H2 -1.12 -0.02 1.93; H3 0.43 0.62 2.61; C4 0.62 -1.27 1.47; C5 1.79 -1.83 2.15; H6 1.63 -2.80 2.64; H7 3.03 -2.33 1.33; H8 2.36 -1.13 2.79; Co(s) 0.90 0.26 0.03; Co(s) -0.36 -2.02 0.02; Co(s) 2.13 -1.91 0.11"}}, "doubts": ["Some of these results are doubtful; see the notes after them."], "notes_on_the_results": {"doubts": ["CH2CCH2* had the program's warning on its electronic state: unconfirmed state."]}, "run_times": ["a search for a fragment's poses with the learned potential PET-MAD (72 atoms): 499 s on 16 vCPUs (Intel Xeon).", "a search for a step's saddles with the learned potential PET-MAD (72 atoms): 1,107 s on 16 vCPUs (AMD EPYC).", "rev-vdW-DF2 search for a saddle and its ends in our DFT code, with the learned potential PET-MAD choosing the steps, 2 runs (72 atoms): 626 to 830 s each on 16 vCPUs (AMD EPYC, Intel Xeon).", "rev-vdW-DF2 relaxation of a slab in our DFT code (64 atoms): 82 s on 16 vCPUs (Intel Xeon).", "rev-vdW-DF2 single point on a slab in our DFT code, with a search for lower electronic states, 3 runs (64 to 72 atoms): 138 to 764 s each on 16 vCPUs (Intel Xeon).", "r²SCAN+rVV10 single point on a slab in our DFT code, with a search for lower electronic states, 2 runs (64 to 72 atoms): 241 to 1,054 s each on 16 vCPUs (AMD EPYC, Intel Xeon).", "optB88-vdW single point on a slab in our DFT code, with a search for lower electronic states, 2 runs (64 to 72 atoms): 203 to 277 s each on 16 vCPUs (AMD EPYC, Intel Xeon).", "RPBE single point on a slab in our DFT code, with a search for lower electronic states, 2 runs (64 to 72 atoms): 124 to 386 s each on 16 vCPUs (AMD EPYC, Intel Xeon).", "searches for saddles and their ends with a learned potential, and not DFT (72 atoms): 14 s on one shared H100.", "rev-vdW-DF2 force constants of an adsorbate by finite differences in our DFT code, 2 runs (72 atoms): 481 to 2,935 s each on 16 vCPUs (AMD EPYC, Intel Xeon)."]}